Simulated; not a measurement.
{"formula": "TmFe2O4", "space_group": "C2/m", "property": "orbital make-up of the electronic states", "method": {"name": "r²SCAN+U (U = 2.5 eV on Fe), with Löwdin's projections of the states", "program": "our DFT code", "known_error": "In our tests on eleven compounds of Cr to Ni, VASP's U, which acts on other orbitals than our DFT code's, gave the d states 1 to 9 points more of the valence edge, in one made the lowest empty state another band's, and moved the d states' centre up by up to 0.4 eV and the anion's p down by up to 0.6 in the five where those were compared, while another choice of orbitals often changes a share by 10 to 60% of itself."}, "notes": ["Our DFT code projects the states on free atoms' orbitals, made orthogonal by Löwdin's method, and our own script averages over energy, so counts and shares are approximate.", "A shell's centre is the mean energy of the middle 80% of its filled states, over all its element's atoms, and its marks are the means around their 10% and 90% points. Its count includes its share of the bonds, so a formally empty shell has one too.", "What a shell has below the lowest energy that is counted, as in the 2s bands of N, O and F, is left out, so its count can be short.", "Energies are from the Fermi level, and states are counted down to −12 eV. A shell may have gaps between its marks, so its centre is a mean and needn't be a level. Weight in a distant band can pull a mark far out, and the centre too.", "The U lowers the filled states of the shell that it acts on and raises the empty ones, so these figures depend on its size.", "Densities of states are of both spins, and are converged to about 5%, except beside narrow peaks and in dips. Those at the Fermi level are averaged over about 0.1 eV, so beside a steep edge they take in its tail.", "The rest of the states lies in shells that aren't named, such as most elements' outer s, or in no orbital, as between the atoms. Most metals' empty p shells aren't projected on, so their neighbours' counts and shares take in part of that weight.", "The d shell of Tm is wide enough to take in part of the neighbours' states, so its weight in the filled states and at the Fermi level can be too high.", "The remaining notes are on the crystal's structure and ground state.", "Tm is calculated as trivalent, with its 4f electrons held in the core, so their moment and levels are left out. Its PAW file is pslibrary's, regenerated with an added f projector that was set by agreement with VASP.", "r²SCAN+U can choose the wrong magnetic order, or give one to a crystal that really has none.", "With a U, an order of the d orbitals can distort a crystal far more than it really does."], "caution": "The crystal's structure or ground state is in some doubt; see the notes after the results.", "values": {"filled_shells": {"Tm 5d": {"electrons_per_atom": 1.2, "centre_eV": -5.21, "lower_mark_eV": -6.9, "upper_mark_eV": -3.7}, "Fe 3d": {"electrons_per_atom": 5.9, "centre_eV": -6.03, "lower_mark_eV": -8.0, "upper_mark_eV": -2.0}, "O 2p": {"electrons_per_atom": 5.1, "centre_eV": -4.82, "lower_mark_eV": -7.3, "upper_mark_eV": -2.9}}, "states_at_the_fermi_level_per_eV_per_atom": 0.15, "mean_states_per_eV_per_atom_in_ranges_from_the_fermi_level": {"−1.5 to 0 eV": 0.095, "−0.3 to 0 eV": 0.16, "0 to 0.3 eV": 0.15, "0 to 1.5 eV": 0.13}, "shares_at_the_fermi_level_percent": {"Fe 3d": 81, "O 2p": 15, "the rest": 4}, "states_at_the_fermi_level_per_eV_per_atom_of_its_element": {"Tm 5d": 0.002, "Fe 3d": 0.42, "O 2p": 0.038}}, "structure": {"cell": {"a": 5.997, "b": 3.463, "c": 8.525, "beta": 103.19}, "sites": [["Tm", "2a", 0, 0, 0], ["Fe", "4i", 0.2152, 0, 0.6416], ["O", "4i", 0.129, 0, 0.3843], ["O", "4i", 0.2938, 0, 0.8776]], "relaxed_in": "r²SCAN+U (U = 2.5 eV on Fe)", "starting_structure": "a calculated one from the Materials Project"}, "ground_state": {"method": "r²SCAN+U", "program": "our DFT code", "energy_above_hull_meV_per_atom": 56, "magnetic_order_without_4f_moments": "antiferromagnetic"}, "notes_on_the_results": {"notes": ["Within 1.5 eV of the Fermi level the density of states, per eV and atom and averaged over about 0.1 eV, is highest (0.64) at the upper end of that range. Unaveraged, it is under 0.002, as in a gap or a very light band, from about −1.87 to −0.62 eV.", "The remaining notes are on the crystal's structure and ground state.", "The crystal's structure is within 0.1 Å of space group R-3m.", "The crystal's relaxation began in space group R-3m with 7 atoms in the primitive cell, and didn't keep that symmetry.", "Another structure of this formula, one built by analogy with a form of YFe₂O₄, in space group C2/m, lies 30 meV per atom below the crystal.", "The lowest calculated mixture of competing phases rests on the fitted energy of Fe, with which that metal's compounds are usually off by 0.1 eV for each of its atoms, and seldom by over 0.3. Alloys and other metal-rich compounds of Fe are left out in r²SCAN+U, and one of them might lower the mixture.", "The electrons with a U may settle in several states, and this is the lowest that a search found in this cell.", "The crystal comes out as a metal with its U, which suits insulators: a U favours moments, and an order of charges or orbitals that would open a gap can be missed."]}, "run_times": {"this_property": ["Our DFT code, r²SCAN+U single point with density of states (14 atoms, 726 k-points, 3,971-point k-mesh for the density of states, spin-polarised): 3.8 min on 16 vCPUs (AMD EPYC)."]}}